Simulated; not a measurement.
{"property": "binding energies and charge levels of a defect pair", "host": "wurtzite ZnO", "formula": "ZnO", "space_group": "P6_3mc", "defect": "Cl on a site of O next to In on a site of Zn", "symbol": "Cl_O–In_Zn", "method": "The defects' values and the gaps are calculated by DFT, and not measured. The main ones are the hybrid HSE06's, with PBE0's and r²SCAN's beside them where those were obtained. The program is the DFT code, a plane-wave PAW code, at 420 eV, with one mean-value k-point in each supercell. In every functional the cell is held at r²SCAN's lattice, and the host's sites and the distances between them are r²SCAN's. At each charge r²SCAN relaxed many starts in the small cell (sites, bonds made or broken, spins and random moves), and the best of those in the main cell. HSE06 then relaxed the best few at the charges that might be stable, with further starts where a carrier might settle on one atom. PBE0, whose gap is wider, relaxed HSE06's lowest states again. Charged cells have Kumagai and Oba's correction (Phys. Rev. B 89, 195205), by our own code, with the static permittivity. Band edges are the perfect crystal's in the same functional, a hybrid's from a coarse mesh plus r²SCAN's change to a fine one, and they aren't shifted to the measured gap. As a check of the size, r²SCAN's lowest structures were relaxed again in the large cell. There is no spin–orbit coupling, dispersion term or vibrational energy. Each run's spin is collinear and fixed. Open shells with no net spin were tried only on dangling bonds in a covalent crystal, or where some moments had turned over by themselves. Holes on separate anions were mostly tried only with parallel spins, so their net spin is undecided.", "known_error": "Against 60 measured levels of pairs, most of them in Si and none a deep one in an oxide, this method's HSE06 missed by 0.09 eV on average and by at most 0.42, so close levels or spins may be in the wrong order, and 14 of the 60 came out metastable or at or beyond a band's edge. Against 18 measured binding energies HSE06 missed by 0.21 eV on average and by at most 0.74, nearly always binding too strongly. Other functionals' values weren't checked against measurements. Levels in wide-gap oxides and nitrides are probably less sure, since they move with the share of exact exchange. The large cell moved about 95% of r²SCAN's levels and bindings by 0.09 eV or less, though it tends to move a layered host's further. Searching 61 defects again, with three times the random moves, found a lower state in HSE06 for 5 of them, by 0.2 to 0.5 eV, and at 7 of 183 stable charges.", "definitions": "The two parts are nearest neighbours of their kinds of site, and an interstitial lies beside its partner or on an atom beside it. A binding energy is the separate parts' energy less the pair's, so it's positive where they attract. At a fixed charge the parts share it in the cheapest way that their counted states allow, which may leave a hole (h⁺) or an electron (e⁻) to the crystal. At a given Fermi level each has its own stable charge, and electrons come and go at that level. A neutral defect is the lowest of its neutral state and its charged ones with their carriers given to the crystal, at the band's edge or self-trapped. Each charge has the lowest sites, shape and spin that were found for it, so a level may join states on unlike sites. Levels are thermodynamic. Stable charges, structures and unlabelled values are HSE06's. A level at or just beyond an edge is of a localised state, and may lie inside the real gap, above all where HSE06's is too narrow. Another functional's values are for the same charges, from its own valence band, and may lie outside its own gap. They're left out where no such state was obtained in it, or its lowest isn't counted. A state isn't counted if a carrier has over 30% of its weight spread on the far half of the atoms, so shallow, hydrogen-like levels are missing, and such a donor or acceptor shows as charged across the gap. Nor is one in which the host breaks down at an extreme charge, by joining its anions with more holes than the parts bring or by further atoms leaving their sites, though most that have a milder charge's shape do count, as do most pairs with v_O at +2. Such states weren't searched in full. A state's energy is its cell's less the perfect cell's, with its electrons exchanged at the valence band's top and no reservoir for its atoms. Its nearest atoms are in Å from its middle. An atom's moment is the spin in its share of the cell, which can be a neighbour's dangling bond's. A small v is a vacancy.", "notes_with_values_in_HSE06_unless_they_name_another_method": [], "band_gap_eV": {"HSE06": 2.53, "PBE0": 3.21, "r2SCAN": 1.24}, "binding_energies": {"at_fixed_charge": [{"reaction": "Cl_O(+1) + In_Zn(+1) → Cl_O–In_Zn(+2)", "binding_eV": {"HSE06": -0.76, "PBE0": -0.76, "r2SCAN": -0.74, "r2SCAN_in_the_large_cell": -0.73}}], "by_fermi_level_in_HSE06": [{"fermi_level": "the valence band's top", "reaction": "Cl_O(+1) + In_Zn(+1) → Cl_O–In_Zn(+2)", "binding_eV": {"HSE06": -0.76}}, {"fermi_level": "mid-gap", "reaction": "Cl_O(+1) + In_Zn(+1) → Cl_O–In_Zn(+2)", "binding_eV": {"HSE06": -0.76}}, {"fermi_level": "the conduction band's bottom", "reaction": "Cl_O(+1) + In_Zn(+1) → Cl_O–In_Zn(+2)", "binding_eV": {"HSE06": -0.76}}], "between_neutral_defects_in_HSE06": {"binding_eV": {"HSE06": -0.76}, "with_their_carriers_in_the_crystal": ["Cl_O–In_Zn(+2)", "Cl_O(+1)", "In_Zn(+1)"]}, "further_apart_in_r2SCAN": {"charge": 2, "about": "Some pairings beyond nearest neighbours, on the nearest pair's kinds of site, each relaxed once at its spin, with no search. A negative energy means that it's bound more strongly.", "pairings": [{"sites_apart_Å": 3.23, "energy_above_the_nearest_pair_eV": {"r2SCAN": -0.39}}, {"sites_apart_Å": 3.79, "energy_above_the_nearest_pair_eV": {"r2SCAN": -0.39}}, {"sites_apart_Å": 3.79, "energy_above_the_nearest_pair_eV": {"r2SCAN": -0.38}}, {"sites_apart_Å": 3.79, "energy_above_the_nearest_pair_eV": {"r2SCAN": -0.37}}, {"sites_apart_Å": 4.57, "energy_above_the_nearest_pair_eV": {"r2SCAN": -0.38}}, {"sites_apart_Å": 4.57, "energy_above_the_nearest_pair_eV": {"r2SCAN": -0.37}}]}}, "stable_charges_in_HSE06": [2], "charge_transition_levels": [], "parts_alone": {"Cl_O": {"stable_charges_in_HSE06": [1], "charge_transition_levels": []}, "In_Zn": {"stable_charges_in_HSE06": [1], "charge_transition_levels": []}}, "states": [{"method": "HSE06", "charge": 2, "stable_for_fermi_levels_eV": [0.0, 2.53], "net_spin_μB": 0, "structure": "One Cl lies on a 4-fold site of O, with 3 Zn at 2.40 to 2.41 Å and 1 In at 2.56 Å. One In lies 0.66 Å from a 4-fold site of Zn, with 4 O at 2.02 to 2.33 Å and 1 Cl at 2.56 Å. Those two atoms are 2.56 Å apart.", "energy_eV": {"HSE06": -2799.435}, "of_which_Kumagai_Oba_correction_eV": 1.008, "nearest_atoms": ["Cl 0.00 0.00 1.28", "In 0.00 0.00 -1.28", "O 0.00 -2.02 -1.35", "O 1.75 1.02 -1.35", "O -1.75 1.02 -1.35", "O 0.00 0.01 -3.61", "Zn 0.00 -2.26 2.11", "Zn 1.95 1.13 2.12", "Zn -1.95 1.13 2.12"], "next_state_found": {"method": "HSE06", "higher_by_eV": {"HSE06": 0.26}, "net_spin_μB": 0, "structure": "One Cl lies on a 4-fold site of O, with 3 Zn at 2.41 to 2.47 Å and 1 In at 2.45 Å. One In lies 0.36 Å from a 4-fold site of Zn, with 3 O at 2.01 to 2.02 Å and 1 Cl at 2.45 Å. Those two atoms are 2.45 Å apart."}}], "search": {"charges_tried": [0, 1, 2, 3, 4], "r2SCAN_relaxations_in_the_small_cell": 210, "r2SCAN_relaxations_in_the_main_cell": 9, "HSE06_relaxations": 2}, "host_crystal": {"lattice": "relaxed in r²SCAN", "primitive_cell_Å": ["3.2351 0.0000 0.0000", "-1.6176 2.8017 0.0000", "0.0000 0.0000 5.2112"], "atoms_Å": ["Zn 0.0000 1.8678 5.2096", "Zn 1.6176 0.9339 2.6040", "O 0.0000 1.8678 1.9767", "O 1.6176 0.9339 4.5823"], "static_permittivity_in_r2SCAN_xx_yy_zz": [8.8, 8.8, 9.7], "supercells": {"small": {"atoms": 72, "nearest_image_Å": 10}, "main": {"atoms": 140, "nearest_image_Å": 12.4, "matrix": [[2, 4, -1], [1, -3, -1], [-4, -3, -1]], "k_point": [0.23, -0.23, 0.25]}, "large": {"atoms": 280, "nearest_image_Å": 16}}}, "run_times": ["search of many r²SCAN relaxations, four at a time, in the small cell, 9 runs (72 atoms): 287 to 857 s each on 16 vCPUs (AMD EPYC).", "r²SCAN relaxation, in the main cell, 17 runs: 40 to 121 s each on 8 vCPUs (AMD EPYC).", "HSE06 band edges, in the primitive cell (4 atoms): 8 s on 32 vCPUs (AMD EPYC).", "r²SCAN band edges, in the primitive cell, 2 runs (4 atoms): 5 to 10 s each on 32 vCPUs (AMD EPYC).", "HSE06 relaxation, in the main cell, 3 runs: 5 to 7 s each on one H100.", "r²SCAN relaxation, in the large cell: 57 s on 32 vCPUs (AMD EPYC).", "r²SCAN relaxation, in the large cell: 6 s on one H100.", "PBE0 relaxation, in the main cell, 2 runs: 5 to 6 s each on one H100.", "PBE0 band edges, in the primitive cell (4 atoms): 7 s on 32 vCPUs (AMD EPYC)."]}